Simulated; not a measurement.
{"formula": "Sn2Ta2O7", "space_group": "Fd-3m", "property": "the gap in a hybrid whose share of exact exchange follows the crystal's screening", "method": {"name": "a dielectric-dependent hybrid, starting from the crystal as relaxed in r²SCAN", "program": "dft", "run_in": "DD-r²SCANH with spin–orbit coupling", "in_general": "DD-r²SCANH is r²SCAN with a share 1/ε∞ of exact exchange at every range. Elements beyond Ni bring spin–orbit coupling, except beside some lanthanides. Zero-point motion, narrowing wide gaps by up to 1 eV, is omitted. Allowing for both, over 39 solids (Riemelmoser et al., 2026, Nat. Commun. 17, 8323) its mean error was 0.1 eV for gaps under 4.5 eV and 0.4 above. HSE06 rivals it only below 2 eV. The DFT code gives the permittivity and the levels, and our own scripts find the band edges among them.", "caveats": ["This hybrid has no fitted number, but its authors chose r²SCAN as its base by agreement with measured band gaps, and this crystal may have been among those compared."]}, "notes": ["The DFT code calculated the crystal as relaxed in r²SCAN, with no atom moved, in the dielectric-dependent hybrid DD-r²SCANH, which here is r²SCAN with 14.1% exact exchange at every range.", "That share is the inverse of the electronic permittivity, which by perturbation theory in r²SCAN is 7.07."], "structure": {"origin_choice": 2, "cell": {"a": 10.629}, "sites": [["Sn", "16c", 0, 0, 0], ["Ta", "16d", 0.5, 0.5, 0.5], ["O", "8a", 0.125, 0.125, 0.125], ["O", "48f", 0.4377, 0.125, 0.125]], "relaxed_in": "r²SCAN", "starting_structure": "a calculated one from the Materials Project"}, "values": {"band_gap_by_DD-r²SCANH_in_eV": 2.42, "excess_of_the_least_direct_gap_over_the_band_gap_by_DD-r²SCANH_in_eV": 0.03, "electronic_permittivity_by_r²SCAN": 7.07}, "notes_on_the_results": {"notes": ["Band gap in DD-r²SCANH, with spin–orbit coupling: 2.42 eV, indirect, from L to Γ. The least direct gap is 2.46 eV, at L. Without the coupling the band gap is 2.47 eV."]}, "run_times": {"this_calculation": ["r²SCAN DFPT permittivity and Born charges with their ground state (22 atoms, 4×4×4 k-mesh, further k-points of its own for the field's response): 15 s on 16 vCPUs (AMD EPYC).", "r²SCAN-based global hybrid single point with band energies (22 atoms, 3×3×3 k-mesh, bands at 3 k-points): 41 s on 16 vCPUs (AMD EPYC).", "r²SCAN+SOC single point with band energies (22 atoms, 3×3×3 k-mesh, with a search for the band edges over many further k-points): 7 s on 16 vCPUs (AMD EPYC).", "r²SCAN-based global hybrid+SOC single point with band energies (22 atoms, 3×3×3 k-mesh, bands at 1 k-point): 2.1 min on 32 vCPUs (AMD EPYC).", "Together these used 84 vCPU-minutes."]}}